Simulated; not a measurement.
{"formula": "Rb2Tl3NpO6", "space_group": "C2/m", "property": "orbital make-up of the electronic states", "method": {"name": "r²SCAN, with Löwdin's projections of the states", "program": "our DFT code", "known_error": "In our tests on 61 crystals, our DFT code and VASP agreed within 0.05 eV on a centre and 1 point on a share nine times in ten, but another choice of orbitals often changes a share by 10 to 60% of itself, and typically moves a centre by 0.1 eV, or by 0.3 for an early metal's d and 0.7 for a metal's p."}, "notes": ["Our DFT code projects the states on free atoms' orbitals, made orthogonal by Löwdin's method, and our own script averages over energy, so counts and shares are approximate.", "A shell's centre is the mean energy of the middle 80% of its filled states, over all its element's atoms, and its marks are the means around their 10% and 90% points. Its count includes its share of the bonds, so a formally empty shell has one too.", "What a shell has below the lowest energy that is counted, as in the 2s bands of N, O and F, is left out, so its count can be short.", "Energies are from the valence-band top, and states are counted down to −12 eV, or −17 for Rb 4p and Tl 6s. A shell may have gaps between its marks, so its centre is a mean and needn't be a level. Weight in a distant band can pull a mark far out, and the centre too.", "In reality the 5f states of Np are much changed by spin–orbit coupling and by correlation, which are left out, so their figures are only a rough guide.", "The shares of the highest filled and the lowest empty state are means over any states that are degenerate with them. Those within 0.3 eV can differ, since a flatter band nearby can outweigh that state.", "The rest of the states lies in shells that aren't named, such as most elements' outer s, or in no orbital, as between the atoms. Most metals' empty p shells aren't projected on, so their neighbours' counts and shares take in part of that weight.", "The d shell of Np is wide enough to take in part of the neighbours' states, so its weight in the filled states can be too high.", "These states are calculated without spin–orbit coupling, which would split Rb 4p and Tl 6p.", "The remaining notes are on the crystal's structure and ground state.", "Where empty 5f levels set the gap, that in r²SCAN can be far narrower than a hybrid functional's, and we haven't tested it against measurement.", "With spin–orbit coupling a gap in r²SCAN is usually too narrow, so it needn't be nearer the real one than the gap without."], "values": {"filled_shells": {"Rb 4p": {"electrons_per_atom": 5.9, "centre_eV": -9.97, "lower_mark_eV": -10.3, "upper_mark_eV": -9.8}, "Tl 6s": {"electrons_per_atom": 1.7, "centre_eV": -3.73, "lower_mark_eV": -5.5, "upper_mark_eV": -0.8}, "Tl 6p": {"electrons_per_atom": 0.7, "centre_eV": -2.51, "lower_mark_eV": -6.3, "upper_mark_eV": -0.8}, "Np 6d": {"electrons_per_atom": 1.8, "centre_eV": -3.8, "lower_mark_eV": -5.8, "upper_mark_eV": -2.1}, "Np 5f": {"electrons_per_atom": 3.5, "centre_eV": -2.19, "lower_mark_eV": -3.5, "upper_mark_eV": -1.0}, "O 2p": {"electrons_per_atom": 4.7, "centre_eV": -2.26, "lower_mark_eV": -4.3, "upper_mark_eV": -0.9}}, "shares_within_0.3_eV_of_the_valence_band_top_percent": {"O 2p": 60, "Tl 6s": 22, "Tl 6p": 8, "Np 5f": 5, "Np 6d": 1, "the rest": 4}, "shares_within_0.3_eV_of_the_conduction_band_bottom_percent": {"Np 5f": 99}, "shares_of_the_highest_filled_state_percent": {"O 2p": 57, "Tl 6s": 26, "Np 5f": 7, "Tl 6p": 6, "the rest": 3}, "shares_of_the_lowest_empty_state_percent": {"Np 5f": 99, "Tl 6p": 1}}, "structure": {"cell": {"a": 6.763, "b": 12.078, "c": 6.382, "beta": 108.83}, "sites": [["Rb", "4g", 0, 0.172, 0], ["Tl", "2c", 0, 0, 0.5], ["Tl", "4h", 0, 0.3515, 0.5], ["Np", "2b", 0, 0.5, 0], ["O", "4i", 0.3284, 0, 0.2379], ["O", "8j", 0.185, 0.3858, 0.1765]], "relaxed_in": "r²SCAN", "starting_structure": "a calculated one from the Alexandria database"}, "ground_state": {"method": "r²SCAN", "program": "our DFT code", "energy_above_hull_meV_per_atom": 67, "magnetic_order": "none"}, "notes_on_the_results": {"notes": ["The highest energy at which Rb 4p holds most of the states is −9.71 eV, and the next band begins 3.90 eV above that."]}, "run_times": {"this_property": ["Our DFT code, r²SCAN single point with density of states (12 atoms, 5×5×5 k-mesh, 900-point k-mesh for the density of states): 24 s on 16 vCPUs (AMD EPYC)."]}}